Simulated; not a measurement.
{"formula": "SbO2", "space_group": "Pna2_1", "property": "the cohesive energy", "method": {"name": "diffusion Monte Carlo on cohesion, starting from the crystal as relaxed in r²SCAN", "program": "QMCPACK 4.4.0; Quantum ESPRESSO 7.5", "as_run": ["QMCPACK calculated the energy by diffusion Monte Carlo, with the nodes of LDA's orbitals, for the structure that r²SCAN relaxed, and moved no atom."], "by_quantity": ["cohesive energy: diffusion Monte Carlo"], "in_general": "Fixed-node diffusion Monte Carlo on LDA's orbitals with ccECP pseudopotentials, extrapolated from two supercells and two time steps, without vibrations or spin–orbit coupling. In our tests this set-up missed twelve simple crystals' measurements without zero-point energy (Goldzak et al., 2022) by 0.05 eV per atom on average and 0.12 at most. r²SCAN's average was 0.06. This set-up missed some compounds of Ti or later groups' metals by up to 0.8. Quantum ESPRESSO gives the crystal's orbitals and size corrections, and QMCPACK its energy. The free atoms are QMCPACK's on PySCF's orbitals, or PySCF's alone for H, Li, Be, Na and Mg. Our own scripts extrapolate the energies.", "caveats": ["The error is that of the walks' statistics and of the extrapolation from two supercells to an endless crystal, with an allowance for the fixed nodes and the pseudopotentials. That allowance, 0.06 eV per atom, mostly cancels between two forms of one formula. But a run scatters by about 0.02, or about its statistical error where that is larger, and such scatter doesn't cancel.", "This is the usual orthorhombic Sb₂O₄. An early report has it as cubic."]}, "notes": ["QMCPACK calculated the energy by diffusion Monte Carlo, with the nodes of LDA's orbitals, for the structure that r²SCAN relaxed, and moved no atom.", "The error is that of the walks' statistics and of the extrapolation from two supercells to an endless crystal, with an allowance for the fixed nodes and the pseudopotentials. That allowance, 0.06 eV per atom, mostly cancels between two forms of one formula. But a run scatters by about 0.02, or about its statistical error where that is larger, and such scatter doesn't cancel. The statistical error is a chosen aim, which longer walks would lower."], "caution": "Some of these results are doubtful; see the notes after them.", "values": {"cohesive_energy_by_diffusion_Monte_Carlo_in_eV_per_atom": 4.33, "correction_by_diffusion_Monte_Carlo_to_the_cohesive_energy_in_eV_per_atom": 0.09}, "structure": {"cell": {"a": 5.458, "b": 4.839, "c": 11.852}, "sites": [["Sb", "4a", 0.0228, 0.0378, 0], ["Sb", "4a", 0.1303, 0.5011, 0.2485], ["O", "4a", 0.0772, 0.8011, 0.8051], ["O", "4a", 0.1502, 0.6658, 0.4064], ["O", "4a", 0.1537, 0.2976, 0.6925], ["O", "4a", 0.1811, 0.34, 0.0942]], "relaxed_in": "r²SCAN", "starting_structure": "a measured one from the Crystallography Open Database"}, "notes_on_the_results": {"notes": ["Cohesive energy by diffusion Monte Carlo: 4.33 ± 0.07 eV per atom, from free atoms with the same pseudopotentials, without zero-point motion.", "r²SCAN itself gives 4.24 eV per atom, so the correction by diffusion Monte Carlo is 0.09 ± 0.07.", "The walks were in supercells of 24 and 72 atoms at a time step of 0.025 Ha⁻¹, and in the smaller at 0.05 too. Their cohesive energies were first corrected in LDA, by +0.150 and +0.009 eV per atom for their k-points, and by −0.292 and −0.097 for their size, after Kwee, Zhang and Krakauer (2008). The extrapolation to an endless crystal then changes the larger's by +0.025, and that to no time step by −0.031. The walks' statistics alone give an error of 0.022. This set-up bound the one oxide of Sb in our tests too strongly, by 0.2 eV per atom, so the cohesive energy of SbO₂ may be too high by as much."], "on_the_method": {"caveats": ["This set-up bound the one oxide of Sb in our tests too strongly, by 0.2 eV per atom, so the cohesive energy of SbO₂ may be too high by as much."], "uncertainty_of_the_calculation": {"cohesive energy": "0.07 eV per atom"}}}, "run_times": {"this_calculation": ["Quantum ESPRESSO, LDA ground states without and with the KZK finite-size correction (24 atoms, 32 k-points, 420 Ry cutoff): 17 min on 32 vCPUs (AMD EPYC)."]}}